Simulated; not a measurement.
{"step": "SiI* + H* → HI* + Si*", "face": "TiSi(210)", "about": "Part of a network of reactions for the thermal atomic layer deposition of TiSi on itself. The slab was cut from the crystal at rev-vdW-DF2's lattice (a = 6.520, b = 3.632, c = 4.994 Å), and is 8.2 Å thick, with its lowest 56% of atoms held and Si outermost. In rev-vdW-DF2 it had the lowest surface energy of 38 endings of 9 low-index faces that aren't polar, each in its smallest cell, at chemical potentials midway between those of the film's equilibria with its two neighbouring solids. In rev-vdW-DF2's tests of this slab with Cl, CO and an adatom, a finer k-mesh than the energies' moved an energy of adsorption by up to 0.005 eV (0.3%), a wider cell (where the site was the same) by 0.006 eV (0.4%), and more held layers by 0.03 eV (1.6%), where the percentages are of those energies' mean size.", "method": "Plane-wave PAW DFT in our DFT code. rev-vdW-DF2 made the structures and vibrations, from starts that learned potentials proposed, and r²SCAN+rVV10, optB88-vdW and RPBE are single points on those structures. optB88-vdW is close kin to rev-vdW-DF2, so their agreement shows little, and RPBE has no dispersion, so it binds large fragments too weakly. A star marks what is adsorbed. Each fragment is alone in its cell on a clean face, where a film that grows is crowded and rough. Energies are electronic, with no zero-point energy unless they say so. The slab is Ti32Si32, with its lowest 36 atoms held, in a cell of 0.97 nm² by 25 Å, with a dipole correction. Its k-mesh is 2×2 shifted for structures and 3×3 shifted for energies, which are extrapolated from a Gaussian smearing of 0.2 eV. Each energy had a search for lower electronic states. rev-vdW-DF2's also tested for a magnet, and the other methods have spin only where it found one. Wavenumbers are with the slab held still, so by the reduced mass the stretch of a bond to one of its atoms is too low, by up to about half where that atom is much the lighter. Reactants and products are each at their lowest found, and apart, from runs that aren't among those timed here. Atoms count as bonded within 1.22 times the sum of their covalent radii plus 0.1 Å, and hollows of different stacking aren't told apart.", "search": "The learned potential PET-MAD began 36 scans and 80 guesses with the bonds half made, and refined the lowest, which it also tried at 24 other places. Another learned potential climbed from 32 copies of the lowest tops. DFT tried 1 of the lowest paths, and a lower one may exist. Moves between sites and conformers are taken to be faster than the step. One calculator jumped between all these structures, which is the likely cause of any warning on its trajectory's energy.", "known_errors": ["Against 15 barriers of small molecules on Ru, Rh, Ir and NiAl, derived from measurements (three are those of functionals that match molecular beams, one of them RPBE), the mean absolute error was 0.41 eV (46% of the mean size) in rev-vdW-DF2, 0.50 (55%) in r²SCAN+rVV10, 0.35 (39%) in optB88-vdW and 0.16 (18%) in RPBE. On average rev-vdW-DF2 put the 7 from the gas 0.56 eV (77%) too low, the 5 splittings on the surface 0.29 eV (31%) too low and the 3 recombinations 0.28 eV (22%) too high. In rev-vdW-DF2, 29 differences between them of over 0.2 eV (0.87 on average) were 58% off, and 86% had the right sign. So rev-vdW-DF2 missed our pass mark (0.2 eV and 25%, with differences under 50% off and 85% right in sign). RPBE met it. Trends between faces are barely tested. No measured case had a halogen, a precursor or a large ligand, or was on Mo or a silicide.", "A random 162 steps were searched again on PET-MAD alone, about three times as hard and from another seed. In rev-vdW-DF2 its top was over 0.1 eV lower (about 14% of a typical barrier) in 24, and that much higher in 11. Only 10 of the lower ones were converged saddles that lead to the products, and those were at most 0.5 eV lower.", "As a test of the program alone, VASP made r²SCAN+rVV10 single points on the same structures for 1099 steps of smaller fragments without spin. Its barriers differed from our DFT code's by a mean 0.004 eV (0.6% of their mean size), and by at most 0.03."], "outcome": "The top is a saddle that was converged on DFT's forces, with a negative curvature along its mode. DFT relaxations from its two sides gave the structures before and after it. Those could stop at 0.05 eV/Å, so either may be a shelf and no true minimum. It's the highest point of a path of several stages, not all of which DFT followed.", "top_above_the_reactants_eV": {"rev-vdW-DF2": 1.74, "r²SCAN+rVV10": 1.86, "optB88-vdW": 1.72, "RPBE": 1.64, "range": "0.22 eV, 13% of their mean size (0.14 eV without RPBE)"}, "reaction_energy_eV": {"rev-vdW-DF2": 0.95, "r²SCAN+rVV10": 0.92, "optB88-vdW": 0.94, "RPBE": 0.76, "range": "0.19 eV, 21% of their mean size (0.03 eV without RPBE)", "signs": "agree"}, "rates": {"about": "By transition-state theory, at kT/h over the highest in free energy of the top and the two sides, with no tunnelling, diffusion or count of equivalent paths. Where two fragments meet, a constant is per site, and is to be multiplied by both coverages. The adsorbate's atoms vibrate harmonically on a rigid slab, with imaginary modes and those under 50 cm⁻¹ raised to that, which understates the entropy of what is loosely bound.", "°C": [200, 300, 400], "forward": {"rev-vdW-DF2_zero_point_change_to_the_top_eV": -0.07, "rev-vdW-DF2_prefactor_over_the_top_at_300_°C_per_s": "1.1e+13", "log10_rate_constant_per_s": {"rev-vdW-DF2": [-4.8, -1.7, 0.6], "r²SCAN+rVV10": [-6.1, -2.7, -0.3], "optB88-vdW": [-4.6, -1.5, 0.7], "RPBE": [-3.7, -0.7, 1.4], "range": [2.4, 2.0, 1.7], "range_without_RPBE": [1.5, 1.2, 1.0]}}, "backward": {"rev-vdW-DF2_zero_point_change_to_the_top_eV": -0.06, "rev-vdW-DF2_prefactor_over_the_top_at_300_°C_per_s": "3.1e+12", "log10_rate_constant_per_s": {"rev-vdW-DF2": [4.6, 6.0, 7.0], "r²SCAN+rVV10": [3.1, 4.8, 5.9], "optB88-vdW": [4.8, 6.2, 7.1], "RPBE": [3.8, 5.3, 6.4], "range": [1.7, 1.4, 1.2], "range_without_RPBE": [1.7, 1.4, 1.2]}}}, "in_rev-vdW-DF2": {"apart": {"SiI*": "Si to 1 Si and 2 Ti; I to 1 Ti", "H*": "H to 1 Si and 2 Ti", "HI*": "I to 1 Ti", "Si*": "Si to 2 Si and 3 Ti"}, "along_the_path": {"before": {"eV_against_the_top_on_the_structures_mesh": -1.7, "parting_Si1–I2_Å": 2.65, "forming_I2–H3_Å": 4.6, "bonded": "Si to 1 Si and 2 Ti; I to 1 Ti; H to 1 Si and 2 Ti"}, "top": {"eV_against_the_top_on_the_structures_mesh": 0.0, "parting_Si1–I2_Å": 2.91, "forming_I2–H3_Å": 1.82, "bonded": "Si to 1 Si and 2 Ti; I to 1 Ti"}, "after": {"eV_against_the_top_on_the_structures_mesh": -0.2, "parting_Si1–I2_Å": 3.21, "forming_I2–H3_Å": 1.69, "bonded": "Si to 2 Si and 2 Ti; I to 1 Ti"}}, "at_the_top": {"bonds_to_the_slab_Å": {"Si1–Si(s)": [2.45], "Si1–Ti(s)": [2.48, 2.74], "I2–Ti(s)": [2.81]}, "own_bonds_Å": {"Si1–I2": 2.91, "I2–H3": 1.82}, "bader_charge_e": -0.47, "bader_charges_e": {"Si1": -0.26, "I2": -0.06, "H3": -0.15}, "work_function_eV": {"clean": 4.59, "with_it": 4.6}, "d_band_centre_of_the_bonded_atoms_when_clean_eV": 1.05, "largest_move_of_a_slab_atom_Å": 0.18, "wavenumbers_cm-1": "429i 31 53 106 132 202 282 436 1173", "structure_Å": "Si1 0.00 0.00 1.41; I2 -2.65 0.54 2.50; H3 -4.44 0.77 2.27; Ti(s) 0.89 -0.65 -0.81; Ti(s) -2.07 0.70 -0.25; Si(s) 0.15 2.02 0.03"}}, "run_times": ["a search for a fragment's poses with the learned potential PET-MAD (66 atoms): 89 s on 16 vCPUs (AMD EPYC).", "a search for a step's saddles with the learned potential PET-MAD (67 atoms): 2,555 s on 16 vCPUs (Intel Xeon).", "rev-vdW-DF2 search for a saddle and its ends in our DFT code, with the learned potential PET-MAD choosing the steps (67 atoms): 418 s on 16 vCPUs (AMD EPYC).", "rev-vdW-DF2 relaxation of a slab in our DFT code (64 atoms): 52 s on 16 vCPUs (Intel Xeon).", "rev-vdW-DF2 single point on a slab in our DFT code, with a search for lower electronic states, 3 runs (64 to 67 atoms): 60 to 546 s each on 16 vCPUs (AMD EPYC, Intel Xeon).", "r²SCAN+rVV10 single point on a slab in our DFT code, with a search for lower electronic states, 2 runs (64 to 67 atoms): 137 to 346 s each on 16 vCPUs (AMD EPYC, Intel Xeon).", "optB88-vdW single point on a slab in our DFT code, with a search for lower electronic states, 2 runs (64 to 67 atoms): 64 to 72 s each on 16 vCPUs (AMD EPYC, Intel Xeon).", "RPBE single point on a slab in our DFT code, with a search for lower electronic states, 2 runs (64 to 67 atoms): 27 to 32 s each on 16 vCPUs (AMD EPYC, Intel Xeon).", "searches for saddles and their ends with a learned potential, and not DFT (67 atoms): 27 s on one shared H100.", "rev-vdW-DF2 force constants of an adsorbate by finite differences in our DFT code (67 atoms): 454 s on 16 vCPUs (AMD EPYC)."]}